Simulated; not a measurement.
{"formula": "Ti2FeAs", "space_group": "P2_1/m", "property": "altermagnetism and spin splitting", "method": {"name": "r²SCAN", "program": "dft", "known_error": "Its classing of a given order agreed with a second analysis for all 137 antiferromagnets in our tests, so it is as sure as the calculated order and structure."}, "notes": ["The remaining notes are on the crystal's structure and ground state.", "r²SCAN puts the magnetic metals Cr, Fe and Co too low in energy beside many of their compounds, so one that has been made can seem unstable, most of all where that element is among its competing phases.", "r²SCAN can give a metal moments that are too large, or that the real one lacks, and can choose the wrong order."], "values": {"is_altermagnet": false, "largest_spin_moment_within_a_sphere_μB": 1.82}, "structure": {"cell": {"a": 5.072, "b": 3.607, "c": 7.088, "beta": 110.5}, "sites": [["Ti", "2e", 0.1944, 0.25, 0.4162], ["Ti", "2e", 0.7414, 0.25, 0.9371], ["Fe", "2e", 0.1096, 0.25, 0.7852], ["As", "2e", 0.6213, 0.25, 0.2875]], "relaxed_in": "r²SCAN", "starting_structure": "a guess, made by putting other elements into a structure that a learned potential had relaxed, and scaling its cell"}, "ground_state": {"method": "r²SCAN", "program": "dft", "energy_above_hull_meV_per_atom": 185, "magnetic_order": "antiferromagnetic"}, "notes_on_the_results": {"notes": ["In the calculated order, spins are parallel out to 4.02 Å, and opposed in all of the Fe–Fe pairs at 4.21 Å and in none at 4.45 Å. The real crystal's pattern can be another.", "It isn't an altermagnet, since a translation takes one spin's atoms to the other's, which makes the two spins' bands the same at every k-point. None of the orders that were searched is one."]}}